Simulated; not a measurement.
{"material": "amorphous Ge₃₅Te₆₅", "nominal_atomic_percent": {"Ge": 35.0, "Te": 65.0}, "how_its_cells_were_made": "A learned potential (a NEP) cooled 6 melts of about 100 atoms (starting temperature 1200 K) at 0.7 to 6.3 K/ps, under 0.3 GPa, and another, PET-MAD, annealed them. VASP, in r²SCAN+rVV10 without spin, then relaxed each glass's atoms and volume at 0 K. The melts were cooled under a load, which was chosen to bring six trial glasses near their measured densities. So fast a quench leaves more disorder than a real glass has, and the composition may really crystallise or unmix.", "cell": "Number 5 of 6. One cell's values scatter about the glass's.", "atoms_in_the_cell": {"Ge": 35, "Te": 65}, "structure": {"method": "A learned potential's quench, last relaxed in r²SCAN+rVV10 by our DFT code.", "cubic_cell_side_angstrom": 14.943, "positions_angstrom": {"Ge": [[7.14, 3.84, 3.71], [5.0, 10.19, 0.05], [9.92, 8.73, 0.32], [0.58, 3.57, 2.61], [6.37, 12.38, 11.8], [4.08, 8.82, 8.44], [4.52, 5.74, 10.13], [9.85, 4.45, 6.03], [9.3, 13.27, 9.44], [14.64, 8.12, 9.68], [12.43, 8.61, 3.06], [13.89, 2.68, 5.62], [3.09, 8.54, 12.45], [0.74, 7.39, 6.08], [6.34, 8.2, 2.71], [8.91, 6.68, 5.18], [5.46, 0.6, 2.31], [5.59, 14.11, 5.93], [12.58, 13.73, 11.64], [6.64, 11.8, 1.11], [2.65, 9.87, 1.01], [11.01, 7.47, 11.87], [14.86, 5.33, 12.13], [1.96, 3.07, 14.43], [4.95, 6.33, 5.78], [5.64, 0.79, 13.58], [2.3, 8.44, 3.15], [0.67, 14.65, 7.48], [7.03, 12.9, 4.44], [8.24, 5.43, 9.88], [13.65, 0.59, 1.94], [12.7, 14.06, 5.15], [9.33, 14.12, 7.12], [11.98, 4.72, 9.04], [9.58, 10.4, 12.07]], "Te": [[11.44, 10.53, 14.1], [1.93, 12.09, 2.22], [4.27, 3.02, 13.09], [4.4, 14.14, 0.32], [9.34, 2.53, 4.29], [7.14, 0.62, 7.39], [5.73, 14.83, 11.14], [5.86, 3.58, 9.95], [14.79, 7.2, 3.42], [12.49, 1.55, 14.65], [0.97, 9.11, 14.15], [11.3, 11.8, 10.31], [3.15, 6.25, 7.82], [14.94, 2.04, 8.54], [9.15, 11.99, 5.61], [1.17, 5.3, 0.69], [1.95, 9.51, 10.1], [5.77, 7.65, 14.83], [7.34, 11.5, 9.53], [11.84, 0.99, 10.51], [11.67, 6.98, 1.16], [0.17, 2.56, 12.41], [8.19, 6.05, 2.7], [8.29, 12.28, 13.52], [0.1, 12.94, 11.38], [13.73, 8.76, 7.38], [10.6, 7.08, 9.28], [13.27, 8.93, 11.78], [12.4, 5.09, 6.34], [9.3, 3.38, 8.35], [9.56, 3.91, 11.93], [4.16, 11.33, 12.72], [9.15, 0.43, 10.98], [8.14, 1.26, 14.41], [2.69, 5.8, 12.13], [0.97, 14.18, 13.66], [7.86, 14.61, 2.63], [2.26, 9.58, 5.49], [5.89, 7.9, 10.44], [8.48, 9.91, 2.17], [6.08, 4.02, 6.08], [5.55, 3.18, 1.73], [3.99, 12.39, 7.06], [11.99, 5.09, 12.69], [14.09, 12.71, 8.29], [0.25, 14.93, 4.86], [11.43, 14.22, 2.91], [14.56, 12.68, 0.7], [3.03, 14.44, 8.63], [8.01, 3.99, 14.29], [12.29, 11.22, 2.74], [10.76, 8.49, 5.18], [1.32, 3.9, 5.07], [8.38, 7.67, 13.39], [5.32, 11.19, 3.54], [11.78, 13.82, 14.16], [4.05, 0.69, 4.48], [6.85, 8.16, 6.03], [13.05, 11.6, 5.87], [1.68, 1.42, 1.48], [14.82, 5.5, 9.43], [11.41, 0.81, 6.71], [2.18, 2.33, 10.39], [12.96, 3.15, 3.03], [3.77, 6.21, 3.4]]}}, "density": {"method": "The volume that VASP's r²SCAN+rVV10 gave after the learned potential's quench.", "known_error": "It was about 4% under the measured density in 32 chalcogenide glasses and films.", "g_per_cm3": 5.39}, "thermal_conductivity": {"method": "Calculated by the harmonic theory of Allen and Feldman, in r²SCAN+rVV10 without spin, by our plane-wave PAW DFT code. That relaxed the cell's atoms again at its volume, to 0.003 eV/Å, and found its force constants by perturbation theory, at 300 eV and Γ. They were interpolated to 4×4×4 wavevectors. The long-ranged forces of the Born charges are left out in this cell, where the filled and empty levels at that k-point, which may be a defect's, lie within 0.5 eV, and the levels there are smeared by 0.05 eV. A mode's diffusivity sums its couplings to the others by the heat flux, and we gave that sum's delta function a Gaussian's standard deviation of 0.29 meV, which is four spacings of the lower half of the modes. The modes have Bose–Einstein statistics, and the structure is frozen at every temperature. Anharmonicity, the long free paths of sound waves, any electrons' heat and a film's interfaces are left out.", "known_error": "It usually reads low, and it failed its check on changes. For about 35 chalcogenide glasses and films at room temperature, it gave a median of about 0.75 of the measured value, and 0.6 to 1.15 for eight in ten. Most bulk selenides read about 0.7, as did Ge₂Sb₂Te₅, the best-measured film, while one laboratory's films and two Te-rich glasses mostly read high. It followed the changes among bulk Ge–Ga–Se glasses, but among like tellurides it did worse than assuming none. Other temperatures are unchecked, and many such glasses soften or crystallise below 600 K.", "at_300_k_w_per_m_k": 0.139, "along_x_y_and_z_at_300_k_w_per_m_k": [0.147, 0.108, 0.163], "by_temperature_w_per_m_k": {"100 K": 0.131, "150 K": 0.136, "200 K": 0.138, "250 K": 0.139, "300 K": 0.139, "400 K": 0.14, "500 K": 0.14, "600 K": 0.14}}, "notes_on_the_results": {"remarks": ["2 of the 6 melts showed Bragg peaks at first, and ended amorphous only when cooled again, faster."]}, "run_times": ["r²SCAN+rVV10 relaxation, perturbation theory and Allen–Feldman sums in our DFT code (100 atoms): 2,962 s on 16 vCPUs (AMD EPYC)."]}